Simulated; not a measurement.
{"formula": "Ca5Pd3", "space_group": "I4/mcm", "property": "relaxed structure and formation energy", "method": {"name": "r²SCAN", "program": "dft", "known_error": "On alloys and other crystals with few anions or none in our tests, it missed measured formation enthalpies by 0.05 eV per atom and volumes by 1.5% on average. Its competing phases and elements may have used any of our builds. Put on one zero, their energies agreed within 0.13 meV per atom in nine of ten, but about one magnetic run in fifty ended in another state."}, "notes": ["A learned potential took the relaxation's first steps, and DFT finished it. No distortion of lower symmetry was looked for, except any that an order of spins or orbitals brings, so the crystal may be unstable against one.", "The hull is built from a list of measured and predicted phases of these elements, in the same method. Most of those were relaxed by a learned potential and then loosely by DFT, which in a few left the potential's cell as it was.", "In our tests the cohesive energies of 22 transition metals missed by 0.4 eV per atom on average, and a compound carries its elements' errors in proportion.", "The states at the Fermi level are averaged over about 0.1 eV.", "A label such as Ca1 counts that element's sites, in the structure's order.", "The formation energy is relative to fcc Ca and fcc Pd (ferromagnetic in r²SCAN, unlike the real metal; the moments lower that metal by about 10 meV per Pd atom)."], "caution": "Some of these results are doubtful; see the notes after them.", "structure": {"cell": {"a": 7.65, "c": 14.286}, "sites": [["Ca", "4c", 0, 0, 0], ["Ca", "16l", 0.1712, 0.6712, 0.1422], ["Pd", "4a", 0, 0, 0.25], ["Pd", "8h", 0.3744, 0.8744, 0]], "relaxed_in": "r²SCAN", "before_relaxation": {"source": "a guess, made by putting other elements into another crystal's structure, and relaxing or resizing it with learned potentials", "space_group": "I4/mcm", "cell": {"a": 7.662, "c": 14.136}, "sites": [["Ca", "4c", 0, 0, 0], ["Ca", "16l", 0.1694, 0.6694, 0.1432], ["Pd", "4a", 0, 0, 0.25], ["Pd", "8h", 0.3738, 0.8738, 0]]}}, "values": {"formation_energy_eV_per_atom": -0.58, "energy_above_hull_meV_per_atom": 12, "cohesive_energy_eV_per_atom": 3.42, "band_gap_eV": 0.0, "states_at_fermi_level_per_eV_per_atom": 0.5, "unenhanced_sommerfeld_coefficient_mJ_per_K2_per_mol_of_atoms": 1.19, "density_g_per_cm3": 4.13, "volume_Å3_per_atom": 26.12, "magnetic_order": "none", "dimensions_of_bonding": 3, "is_polar": false, "nearest_neighbours_Å": {"Pd–Pd": 2.72, "Ca–Pd": 2.99}, "neighbours": {"Ca1": "6 Pd (4 at 3.02 and 2 at 3.57 Å) and 8 Ca at 3.49 Å", "Ca2": "5 Pd (1 at 2.99, 2 at 3.07 and 2 at 3.23 Å) and 4 Ca (2 at 3.49, 1 at 3.52 and 1 at 3.71 Å)", "Pd1": "10 Ca (8 at 3.23 and 2 at 3.57 Å)", "Pd2": "1 Pd at 2.72 Å and 8 Ca (2 at 2.99, 2 at 3.02 and 4 at 3.07 Å)"}, "lowest_mixture_of_other_formulas": [{"formula": "Ca3Pd2", "space_group": "R-3", "share_of_atoms": 0.75, "formation_energy_eV_per_atom": -0.621, "structure_is_from": "the Materials Project"}, {"formula": "Ca7Pd3", "space_group": "Pnma", "share_of_atoms": 0.25, "formation_energy_eV_per_atom": -0.503, "structure_is_by_analogy": true}], "energy_above_that_mixture_meV_per_atom": 12}, "notes_on_the_results": {"notes": ["Learned potentials relaxed some other structures of this formula and put them higher, and DFT didn't calculate them, so one may still be lower.", "The relaxed crystal is itself among the listed phases, one built by analogy with a form of Ca₅Ge₃.", "No lower state came from starting with parallel spins."]}, "run_times": {"relaxation_and_ground_state": ["The learned potential PET-MAD, first guess at the structure, which DFT may not use (16 atoms): 19 s on 4 vCPUs (Intel Xeon).", "r²SCAN single point, 4 runs (16 atoms): from 22 s (75 k-points, light settings) to 55 s (75 k-points, spin-polarised, light settings) on 4 vCPUs (Intel Xeon), summing to 2.6 min.", "r²SCAN single point (16 atoms, 245 k-points): 10 s on 16 vCPUs (Intel Xeon).", "r²SCAN relaxation (16 atoms, 5×5×5 k-mesh, 5 steps): 18 s on 16 vCPUs (Intel Xeon).", "r²SCAN single point with band energies (16 atoms, 5×5×5 k-mesh, bands at 70 k-points): 28 s on 16 vCPUs (Intel Xeon).", "Together these used 27 vCPU-minutes."]}}